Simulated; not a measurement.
{"guest": "Nb", "face": "Rh(211)", "about": "Nb in place of Rh, from the face inwards. That bears on whether it gathers at the face of a growing film of Rh, or is buried in it. The face was cut from the crystal with a = 3.81 Å. It has (111) terraces three atoms wide, between (100) steps. In r²SCAN+rVV10 a thinner clean slab has a lower magnetic state, which isn't used.", "method": "Plane-wave PAW DFT in VASP 6.6.1, with its usual datasets at 450 eV. rev-vdW-DF2 made the structures, from the proposals of the learned potential PET-MAD. RPBE, BEEF-vdW and r²SCAN+rVV10 are single points on those, with all lengths scaled to each one's own lattice. The face is an ideal one, in a small cell with no other defect, and energies are electronic unless they say otherwise. The slab is Rh56, 10.0 Å thick with its lowest 16 atoms held, in a cell of 0.71 nm² by 23.6 Å. Its k-mesh is 3×3 for structures and 4×4 shifted for energies, which are extrapolated from a Gaussian smearing of 0.2 eV, and have a dipole correction. The slab's runs have no spin, and each state was tested for a magnet from one start in rev-vdW-DF2. Against rev-vdW-DF2's, lengths are +1.2% in RPBE, +1.2% in BEEF-vdW, -0.3% in r²SCAN+rVV10. The guest is counted from solid Nb, and the atom that it replaces from solid Rh.", "search": "One Rh atom was replaced in each of 4 of its planes. At each site, PET-MAD relaxed 32 starts up to 1.5 Å off the site, and DFT the lowest one or two that stayed within 2.4 Å of it and left the other atoms on theirs. Any structure in which whole planes of the film had slid was set aside, even if lower, since these values are for the unfaulted film. The guest may be lower between the atoms, on top of the face, or where a neighbour has filled the site, none of which is sought here, and nor is any barrier.", "known_errors": ["Our check against measurements, mostly quoted ones, had only lone atoms in pure metals, with no halogen and only two on a lattice site. It added the interstitials' zero-point energies. For the deepest H's energy against the enthalpy of solution in the bulk, in 14 cases (H), rev-vdW-DF2 was off by a mean 0.11 eV (24% of their mean size), and by 21% in the changes between them, which met our mark. The first figure is 42% in RPBE, 52% in BEEF-vdW and 23% in r²SCAN+rVV10. For the face's state against the deepest, beside the enthalpy of segregation, in 15 cases (C, S, Si and H), rev-vdW-DF2 was off by a mean 0.29 eV (23% of their mean size), and by 56% in the changes between them, which missed our mark. The first figure is 25% in RPBE, 25% in BEEF-vdW and 30% in r²SCAN+rVV10. Those on a lattice site were off by 0.70 eV (50%) and 0.75 eV (79%), against measurements that we had marked beforehand as weak.", "In random samples, the differences between a case's states and tops moved by a mean 0.01 eV (1% of their mean size) and at most 0.10 eV, in 174 cases, with two more k-points each way in rev-vdW-DF2. Lone atoms' formation energies then moved by a mean 0.01 eV (1% of their mean size) and at most 0.14 eV, in 171 cases. The Bader charges' grid wasn't tested.", "Our DFT code, a second code with its own datasets, differed on the energies between states and tops by a mean 0.02 eV (1% of their mean size) and at most 0.14 eV, in 122 cases, and in r²SCAN+rVV10 by a mean 0.02 eV (1% of their mean size) and at most 0.15 eV, in 122 cases. It didn't repeat the formation energies.", "On lattice sites, a larger slab moved those differences in rev-vdW-DF2 by a mean 0.11 eV (13% of their mean size) and at most 0.53 eV, in 18 cases, and the formation energies by a mean 0.09 eV (5% of their mean size) and at most 0.59 eV, in 20 cases.", "Between the atoms, a larger slab moved those differences in rev-vdW-DF2 by a mean 0.08 eV (4% of their mean size) and at most 0.37 eV, in 9 cases, and the formation energies by a mean 0.05 eV (4% of their mean size) and at most 0.20 eV, in 9 cases.", "With three times the starts, on the same potential, 1 of 119 states and 1 of 15 tops were new or over 0.05 eV lower."], "sites": [{"site_under_the_outermost_atoms_Å": 0.0, "the_guest_lies": "in the site", "formation_energy_eV": {"rev-vdW-DF2": -1.38, "RPBE": -1.22, "BEEF-vdW": -1.18, "r²SCAN+rVV10": -1.5, "range": "0.32 eV, 24% of their mean size", "signs": "agree"}, "energy_over_that_at_4.5_Å_eV": {"rev-vdW-DF2": 0.28, "RPBE": 0.43, "BEEF-vdW": 0.49, "r²SCAN+rVV10": 0.25, "range": "0.24 eV, 66% of their mean size", "signs": "agree"}, "in_rev-vdW-DF2": {"move_off_the_site_Å": 0.1, "height_over_the_clean_face's_outermost_atoms_Å": 0.0, "nearest_neighbours_Å": {"Rh": [2.52, 2.57, 2.58, 2.7, 2.7, 2.7, 2.7]}, "bader_charge_e": 1.18, "largest_move_of_a_film_atom_Å": 0.07, "it_and_its_neighbours_Å": "Nb 0.00 0.00 0.00; Rh 1.66 -1.36 -1.32; Rh 0.81 1.06 -2.20; Rh -0.88 -1.01 -2.20; Rh 1.63 2.15 0.03; Rh -1.79 -2.02 0.03; Rh -0.91 2.45 -0.70; Rh -2.58 0.40 -0.70"}}, {"site_under_the_outermost_atoms_Å": 0.7, "the_guest_lies": "in the site", "formation_energy_eV": {"rev-vdW-DF2": -1.82, "RPBE": -1.71, "BEEF-vdW": -1.68, "r²SCAN+rVV10": -1.97, "range": "0.29 eV, 16% of their mean size", "signs": "agree"}, "energy_over_that_at_4.5_Å_eV": {"rev-vdW-DF2": -0.15, "RPBE": -0.06, "BEEF-vdW": -0.01, "r²SCAN+rVV10": -0.21, "range": "0.20 eV, 186% of their mean size", "signs": "too near zero to tell"}, "in_rev-vdW-DF2": {"move_off_the_site_Å": 0.06, "height_over_the_clean_face's_outermost_atoms_Å": -0.68, "nearest_neighbours_Å": {"Rh": [2.6, 2.6, 2.64, 2.64, 2.65, 2.71, 2.71, 2.72, 2.72]}, "bader_charge_e": 1.31, "largest_move_of_a_film_atom_Å": 0.05, "it_and_its_neighbours_Å": "Nb 0.00 0.00 -0.68; Rh 0.77 -2.38 0.04; Rh 2.48 -0.28 0.04; Rh 0.79 1.07 -2.96; Rh -0.89 -0.99 -2.96; Rh 1.67 -1.36 -2.22; Rh 1.68 2.13 -0.69; Rh -1.75 -2.07 -0.69; Rh -0.90 2.47 -1.39; Rh -2.60 0.39 -1.39"}}, {"site_under_the_outermost_atoms_Å": 2.2, "the_guest_lies": "in the site", "formation_energy_eV": {"rev-vdW-DF2": -2.14, "RPBE": -2.12, "BEEF-vdW": -2.11, "r²SCAN+rVV10": -2.27, "range": "0.16 eV, 7% of their mean size", "signs": "agree"}, "energy_over_that_at_4.5_Å_eV": {"rev-vdW-DF2": -0.47, "RPBE": -0.47, "BEEF-vdW": -0.44, "r²SCAN+rVV10": -0.51, "range": "0.07 eV, 15% of their mean size", "signs": "agree"}, "in_rev-vdW-DF2": {"move_off_the_site_Å": 0.1, "height_over_the_clean_face's_outermost_atoms_Å": -2.14, "nearest_neighbours_Å": {"Rh": [2.57, 2.57, 2.65, 2.68, 2.68, 2.71, 2.71, 2.73, 2.73, 2.73, 2.76, 2.76]}, "bader_charge_e": 1.42, "largest_move_of_a_film_atom_Å": 0.06, "it_and_its_neighbours_Å": "Nb 0.00 0.00 -2.14; Rh 0.85 1.06 0.05; Rh -0.87 -1.04 0.05; Rh -1.70 1.39 -0.66; Rh -1.66 -2.10 -2.22; Rh 1.72 2.05 -2.22; Rh -0.85 2.42 -2.99; Rh -2.54 0.34 -2.99; Rh 1.71 -1.40 -3.74; Rh 2.60 -0.37 -1.39; Rh 0.89 -2.47 -1.39; Rh -0.84 -1.05 -4.55; Rh 0.86 1.03 -4.55"}}, {"site_under_the_outermost_atoms_Å": 4.5, "the_guest_lies": "in the site", "formation_energy_eV": {"rev-vdW-DF2": -1.67, "RPBE": -1.65, "BEEF-vdW": -1.67, "r²SCAN+rVV10": -1.76, "range": "0.11 eV, 7% of their mean size", "signs": "agree"}, "in_rev-vdW-DF2": {"move_off_the_site_Å": 0.02, "height_over_the_clean_face's_outermost_atoms_Å": -4.53, "nearest_neighbours_Å": {"Rh": [2.68, 2.68, 2.68, 2.68, 2.68, 2.69, 2.69, 2.69, 2.7, 2.7, 2.7, 2.7]}, "bader_charge_e": 1.38, "largest_move_of_a_film_atom_Å": 0.06, "it_and_its_neighbours_Å": "Nb 0.00 0.00 -4.53; Rh -0.83 -1.05 -6.86; Rh 0.86 1.02 -6.86; Rh -2.55 0.34 -5.30; Rh -0.84 2.43 -5.30; Rh -0.82 -1.05 -2.20; Rh 0.86 1.02 -2.20; Rh 1.71 -1.40 -6.06; Rh -1.70 1.39 -2.98; Rh -1.70 -2.10 -4.53; Rh 1.72 2.09 -4.53; Rh 0.86 -2.44 -3.74; Rh 2.56 -0.35 -3.74"}}], "run_times": ["rev-vdW-DF2 single points on a crystal at several volumes in VASP, 2 runs (1 atoms): 361 to 382 s each on 16 vCPUs (AMD EPYC).", "RPBE single points on a crystal at several volumes in VASP, 2 runs (1 atoms): 25 to 28 s each on 16 vCPUs (Intel Xeon).", "BEEF-vdW single points on a crystal at several volumes in VASP, 2 runs (1 atoms): 242 to 380 s each on 16 vCPUs (AMD EPYC, Intel Xeon).", "r²SCAN+rVV10 single points on a crystal at several volumes in VASP, 2 runs (1 atoms): 82 to 96 s each on 16 vCPUs (AMD EPYC).", "a search with the learned potential PET-MAD, 5 runs (56 atoms): 41 to 77 s each on 16 vCPUs (AMD EPYC, Intel Xeon).", "rev-vdW-DF2 relaxation of a slab in VASP, with the learned potential PET-MAD choosing the steps, 6 runs (56 atoms): 1,282 to 2,356 s each on 16 vCPUs (AMD EPYC, Intel Xeon).", "rev-vdW-DF2 single point on a slab in VASP, with Bader's charges by critic2, 5 runs (56 atoms): 820 to 1,380 s each on 16 vCPUs (AMD EPYC).", "RPBE, BEEF-vdW and r²SCAN+rVV10 single points on a slab in VASP, 5 runs (56 atoms): 3,161 to 6,333 s each on 16 vCPUs (AMD EPYC, Intel Xeon).", "rev-vdW-DF2 test for spin in VASP, 5 runs (56 atoms): 4,336 to 11,704 s each on 16 vCPUs (AMD EPYC, Intel Xeon)."]}